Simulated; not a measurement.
{"formula": "Sn3F8", "space_group": "P2_1/c", "property": "point defect", "of": {"defect": "F vacancy", "site": ["F", "4e", 0.2696, 0.6917, 0.4551]}, "method": {"name": "DD-RSH-CAM supercell at one k-point, with the atoms held where r²SCAN+rVV10 left them after a search in PBEsol, and corrected for its size", "program": "VASP 6.6.1, with our DFT code for the band gap and the permittivities, and pydefect 0.10.1 for the correction", "known_error": "Seven anion vacancies' levels were 0.2 eV from measured ones on average."}, "notes": ["VASP then ran DD-RSH-CAM on three of the defect's structures and on the perfect cell, with the atoms held. Those are the states that were stable in r²SCAN or might become so, and the hybrid hasn't tested any other charge. The valence-band top is the perfect cell's highest level, moved by r²SCAN's step from its k-point to the true top, and the gap of 6.2 eV is DD-RSH-CAM's by our DFT code. These values leave out spin–orbit coupling, which hardly changes the ground state's gap. DD-RSH-CAM's share of exact exchange falls from 100% at short range to 34% at long range, which is the inverse of the crystal's electronic permittivity, and is half way between at 0.4 Å.", "In our tests on seven alkali halides, DD-RSH-CAM's gap was within 0.45 eV of the measured one in five, and 0.8 and 1.3 eV too wide in the two fluorides. So this gap may be too wide, and levels may lie nearer one edge or both than is given.", "The remaining notes are on the crystal's structure and ground state.", "The gap of a halide in r²SCAN+rVV10 is typically 25 to 35% too narrow, by our tests."], "caution": "Some of these results are doubtful; see the notes after them.", "structure": {"cell": {"a": 5.044, "b": 5.278, "c": 13.371, "beta": 112.07}, "sites": [["Sn", "2a", 0, 0, 0], ["Sn", "4e", 0.3165, 0.0501, 0.3326], ["F", "4e", 0.086, 0.1115, 0.753], ["F", "4e", 0.1114, 0.1813, 0.4458], ["F", "4e", 0.2696, 0.6917, 0.4551], ["F", "4e", 0.3052, 0.0408, 0.1441]], "relaxed_in": "r²SCAN+rVV10", "starting_structure": "a calculated one from the Materials Project"}, "values": {"host_band_gap_eV": 6.17, "stable_charges": [1, -1], "transition_levels": [{"charges": "+1/-1", "above_valence_band_eV": 3.07, "below_conduction_band_eV": 3.1}]}, "ground_state": {"method": "r²SCAN+rVV10", "program": "our DFT code", "energy_above_hull_meV_per_atom": 0, "magnetic_order": "none"}, "notes_on_the_results": {"notes": ["Charges from +3 to −1 were calculated, in a supercell of 88 atoms whose images lie 10.6 Å apart. There, at one mean-value k-point, away from Γ, VASP relaxed ten defect structures with PBEsol, and then, with r²SCAN+rVV10, the best at each charge that the defect held. A relaxation stops, often at its first step in the second functional, once it is predicted to gain under 4 meV more in the first or 8 meV in the second, and that gain is counted. One that runs out of steps may have up to 50 meV left. The size correction (after Kumagai and Oba) uses a static permittivity of 7 to 25 by axis. Of three sites it is on the one that is lowest at a charge of +1, by 0.14 and 0.20 eV in PBEsol. Its other charges were started only there, and on another site its levels may differ. Of the four sites that F has, only three were calculated.", "As the Fermi level rises through the gap, the defect's charge goes from +1 to −1. (+1/−1) lies 3.07 eV above the valence-band top and 3.10 eV below the conduction-band bottom. It takes more than one electron at once (negative U), and there the charge 0 lies 0.15 eV higher.", "Counting from the valence-band top, the study from r²SCAN+rVV10's energies, in HSE06's gap of 4.5 eV, has (+1/−1) at 1.97 eV. That puts (+1/−1) 2.53 eV below HSE06's conduction-band bottom.", "At a charge of +1, its nearest Sn (at first 1.96 Å away) moves about 0.35 Å outwards. At a charge of −1, its nearest Sn (at first 1.96 Å away) moves about 0.4 Å inwards.", "At a charge of 0, DD-RSH-CAM leaves a force of 1.2 eV/Å, net of any in the perfect cell, on an atom of a localised state that misses being stable by 0.15 eV, so that state might gain up to some tenths of an eV by relaxing."]}, "run_times": {"this_property": ["Our DFT code, r²SCAN DFPT permittivity and Born charges with their ground state (22 atoms, 32 k-points, further k-points of its own for the field's response): 28 s on 16 vCPUs (AMD EPYC).", "Our DFT code, RPA@r²SCAN dielectric matrix at one q-point with its ground state (22 atoms, 4 k-points, 1,376 empty bands, 150 eV screening cutoff): 68 s on 16 vCPUs (Intel Xeon).", "Our DFT code, DD-RSH-CAM single point (22 atoms, 18 k-points): 62 s on 16 vCPUs (Intel Xeon).", "Our DFT code, DD-RSH-CAM's screened stand-in single point with band energies (22 atoms, 18 k-points, bands at 4 k-points): 2.2 min on 16 vCPUs (Intel Xeon).", "Our DFT code, r²SCAN single point (22 atoms, 32 k-points): 10 s on 4 vCPUs (AMD EPYC).", "Our DFT code, r²SCAN single point (22 atoms, 120 k-points): 9 s on 16 vCPUs (AMD EPYC).", "Our DFT code, r²SCAN single point with band energies, 2 runs (22 atoms, 32 k-points): 7 s (bands at 31 k-points) and 12 s (bands at 90 k-points) on 16 vCPUs (AMD EPYC).", "Our DFT code, r²SCAN single point with band energies (22 atoms, 60 k-points, bands at 4 k-points): 14 s on 4 vCPUs (AMD EPYC 9R45).", "Our DFT code, HSE06 single point with band energies (22 atoms, 18 k-points, bands at 4 k-points): 97 s on 16 vCPUs (Intel Xeon).", "Our DFT code, r²SCAN DFPT Γ-point phonons, permittivity and Born charges with their ground state (22 atoms, 32 k-points, further k-points of its own for the field's response): 2.0 min on 4 vCPUs (Intel Xeon 6975P-C).", "pydefect, finite-size charge corrections, 11 runs: 2 to 5 s each on 4 vCPUs, summing to 41 s.", "Its runs, timed or not, include those on the perfect crystal, and the semilocal search for the defect's structures."]}}